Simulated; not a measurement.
{"formula": "CuInTe2", "space_group": "I-42d", "property": "spin–orbit splittings at the band edges", "method": {"name": "r²SCAN with spin–orbit coupling", "program": "dft", "known_error": "In our tests on 11 semiconductors with no atom heavier than tellurium, r²SCAN's split-off energies were typically 5% under the measured ones (in Carrier and Wei, arXiv:cond-mat/0403409), while its gaps are usually too narrow, and its spin splittings have had only one test against measurement (Sakano et al., arXiv:1205.3005)."}, "notes": ["The bands, and so the gap, were made self-consistent with spin–orbit coupling, with no atom moved.", "The remaining notes are on the crystal's structure and ground state.", "The ground state's two gaps alone don't show whether spin–orbit coupling has inverted the bands.", "r²SCAN+rVV10 puts Cu's and Ag's filled d levels too high, so such a compound's gap is typically 0.6 to 1.1 eV too narrow, and can close.", "With spin–orbit coupling a gap in r²SCAN+rVV10 is usually too narrow, unless the bands are inverted, so it needn't be nearer the real one than the gap without."], "caution": "Some of these results are doubtful; see the notes after them.", "values": {"r²SCAN_gap_without_the_coupling_eV": 0.48, "r²SCAN_gap_with_the_coupling_eV": 0.3, "valence_top_at": "Γ", "conduction_bottom_at": "Γ", "valence_split_off_energy_eV": 0.52, "valence_spin_splitting_meV": 0, "valence_spin_splitting_coefficient_α_eV_Å": 0.18, "conduction_spin_splitting_meV": 0, "conduction_spin_splitting_coefficient_α_eV_Å": 0.25}, "measured": ["The measured band gap is 1 eV, at 80 K, by optical absorption, on a single crystal, taken here to be of the form with space group I-42d (Bodnar, 2003).", "A measured gap includes the effects of vibrations and of spin–orbit coupling, which usually narrow it, and an optical one is lower again by the exciton's binding. Where the gap is indirect, a value that isn't said to be direct or indirect may be the lowest direct gap.", "Measured: band gap 0.95 eV (chalcopyrite, 298 K).", "Measured: band gap 0.96 eV (approximate).", "Measured: band gap 1.01 eV (chalcopyrite)."], "structure": {"cell": {"a": 6.199, "c": 12.415}, "sites": [["Cu", "4a", 0, 0, 0], ["In", "4b", 0, 0, 0.5], ["Te", "8d", 0.2156, 0.25, 0.125]], "relaxed_in": "r²SCAN+rVV10", "starting_structure": "a measured one from the Crystallography Open Database"}, "ground_state": {"method": "r²SCAN+rVV10", "program": "dft", "energy_above_hull_meV_per_atom": 0, "magnetic_order": "none"}, "notes_on_the_results": {"notes": ["In so narrow a gap the coupling may have inverted the bands, which this calculation doesn't check.", "r²SCAN's gap with the coupling, 0.30 eV, is well under HSE06's with spin–orbit coupling, 0.77, which can make the spin splittings many times too large.", "Without the coupling, the valence edge at Γ has three levels within 21 meV. With it, the second pair of levels there lies 17 meV lower than the first, and the third 530 meV lower. That fits one threefold level which the crystal field has split, with a split-off energy of 521 meV, though the levels' orbitals weren't examined.", "Without the coupling, the conduction edge isn't a threefold level that lies clear of the other bands, so it gets no split-off energy.", "Spins at the valence edge: the band's two branches lie within 1 meV of each other. Near Γ they part by 2αk, with a linear coefficient α of 0.18 eV Å across [0 0 1] and next to nothing along it. The two branches carry next to no spin. What they have is about 3% of a full spin, and its share on one axis, 50%, doesn't count.", "Spins at the conduction edge: the band's two branches lie within 1 meV of each other. Near Γ they part by 2αk, with a linear coefficient α of 0.25 eV Å across [0 0 1] and next to nothing along it. The spins turn the opposite way to k as k goes round the point, in Dresselhaus's pattern. Their component along any one axis makes up at most 50% of their squared length, with each direction of k weighted by its splitting squared."]}, "run_times": {"this_property": ["r²SCAN single point, 2 runs (8 atoms): 7 s (36 k-points) and 16 s (144 k-points) on 4 vCPUs (Intel Xeon).", "r²SCAN single point with band energies, 2 runs (8 atoms, 5×5×5 k-mesh): 14 s (bands at 3 k-points) and 38 s (bands at 61 k-points) on 4 vCPUs (Intel Xeon).", "r²SCAN+SOC single point with band energies (8 atoms, 75 k-points, with a search for the band edges): 2.1 min on 16 vCPUs (Intel Xeon).", "Together these used 39 vCPU-minutes."]}}